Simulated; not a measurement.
{"formula": "CsSnCl3", "space_group": "Pm-3m", "property": "relaxed structure and ground state", "method": {"name": "r²SCAN+D3", "program": "dft", "in_general": "The crystal is relaxed with density functional theory in a plane-wave PAW code, using r²SCAN+D3, with spin. That is r²SCAN, a meta-GGA functional, with the D3(BJ) correction for dispersion forces. DFT starts from a learned potential's guess (PET-MAD or PET-OMat) where that lies near the starting structure, and from the starting structure too where the guess goes far. A few collinear magnetic orders are tried wherever a moment survives, and the relaxation keeps the starting symmetry unless such an order lowers it. All this is at 0 K, for perfectly ordered crystals, without zero-point energy, spin–orbit coupling or a Hubbard U. D3 adds an attraction between pairs of atoms, whose strength goes by their elements and their numbers of neighbours. It is used with Becke–Johnson damping and without its three-body term. D4 has one, but its pair terms differ too, since they depend on charges and have other fitted numbers. In the binding between layers, chains or molecules, that difference outweighed the triples in about half of 38 crystals that we compared. For some elements the pairs' strength can change abruptly with the number of neighbours, which put steps of up to 75 meV per atom in the energies of their measured crystals as we scaled the cells. Such steps turned up with Cr, Mn, Fe, Co, Ni, Ge, Mo, Tc, Ru, Pd, In, Sn, W, Re, Tl and Pb, though seldom with some of them."}, "notes": ["The dispersion term of r²SCAN+D3 can change abruptly with an atom's number of neighbours. As we scaled measured crystals' cells, this put steps of up to 6 meV per atom in the energies of some with Sn. We didn't check this crystal or its elements' references for such a step. One could make its cell and energy wrong."], "values": {"volume_Å3_per_atom": 33.91, "density_g_per_cm3": 3.51, "formation_energy_eV_per_atom": -1.689, "band_gap_eV": 0.89, "least_direct_gap_eV": 0.89, "magnetic_order": "none"}, "structure": {"cell": {"a": 5.535}, "sites": [["Cs", "1a", 0, 0, 0], ["Sn", "1b", 0.5, 0.5, 0.5], ["Cl", "3c", 0, 0.5, 0.5]], "relaxed_in": "r²SCAN+D3", "starting_structure": "a calculated one from the Materials Project", "before_relaxation": {"space_group": "Pm-3m", "cell": {"a": 5.565}, "sites": [["Cs", "1a", 0, 0, 0], ["Sn", "1b", 0.5, 0.5, 0.5], ["Cl", "3c", 0, 0.5, 0.5]]}}, "notes_on_the_results": {"notes": ["Relaxed CsSnCl₃: space group Pm-3m, 5 atoms in the primitive cell, 33.91 Å³ per atom, 3.51 g/cm³", "Neighbours: Cs has 12 Cl at 3.91 Å [CsCl₁₂ cuboctahedron]. Sn has 6 Cl at 2.77 Å [SnCl₆ octahedron]. Cl has 2 Sn at 2.77 Å (180° apart) and 4 Cs at 3.91 Å.", "Formation energy: −1.689 eV per atom, from bcc Cs (space group Im-3m), grey Sn (space group Fd-3m) and Cl₂ molecules.", "Magnetism: no moments survive from a start with parallel spins.", "Band gap (r²SCAN+D3): 0.89 eV, direct, at R."]}, "run_times": {"this_calculation": ["r²SCAN+D3 single point (5 atoms, 54 k-points, spin-polarised): 7 s on 4 vCPUs (Intel Xeon).", "r²SCAN+D3 relaxation, 2 runs (5 atoms): 8 s (108 k-points, 5 steps) and 12 s (256 k-points, 4 steps) on 4 vCPUs (Intel Xeon).", "r²SCAN+D3 single point with band energies, 2 runs (5 atoms, 128 k-points): 8 s (bands at 2 k-points) and 12 s (bands at 48 k-points) on 4 vCPUs (Intel Xeon).", "s-dftd3, D3 dispersion energies at several volumes (5 atoms): 1 s on 4 vCPUs (AMD EPYC).", "Together these used 3.2 vCPU-minutes."]}}